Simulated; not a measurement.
{"formula": "Sr3Sc2O5Te", "space_group": "P4/mmm", "property": "spin–orbit splittings at the band edges", "method": {"name": "r²SCAN with spin–orbit coupling", "program": "dft", "known_error": "In our tests on 11 semiconductors with no atom heavier than tellurium, r²SCAN's split-off energies were typically 5% under the measured ones (in Carrier and Wei, arXiv:cond-mat/0403409), while its gaps are usually too narrow, and its spin splittings have had only one test against measurement (Sakano et al., arXiv:1205.3005)."}, "notes": ["The bands, and so the gap, were made self-consistent with spin–orbit coupling, with no atom moved.", "The crystal has an inversion, which with time reversal keeps every level twofold, so no band's spins are split.", "The remaining notes are on the crystal's structure and ground state.", "The gap in r²SCAN is typically 20 to 30% too narrow, by our tests."], "structure": {"cell": {"a": 4.129, "c": 11.179}, "sites": [["Sr", "1a", 0, 0, 0], ["Sr", "2g", 0, 0, 0.3307], ["Sc", "2h", 0.5, 0.5, 0.1757], ["O", "1c", 0.5, 0.5, 0], ["O", "4i", 0, 0.5, 0.1974], ["Te", "1d", 0.5, 0.5, 0.5]], "relaxed_in": "r²SCAN", "starting_structure": "a calculated one, made by putting other elements into a structure from the Materials Project or the Crystallography Open Database and relaxing it with the learned potential PET-OMat"}, "values": {"r²SCAN_gap_without_the_coupling_eV": 2.75, "r²SCAN_gap_with_the_coupling_eV": 2.67, "valence_top_at": "Γ", "conduction_bottom_at": "Γ", "valence_spin_splitting_meV": 0, "valence_spin_splitting_coefficient_α_eV_Å": 0, "conduction_spin_splitting_meV": 0, "conduction_spin_splitting_coefficient_α_eV_Å": 0}, "ground_state": {"method": "r²SCAN", "program": "dft", "energy_above_hull_meV_per_atom": 14, "magnetic_order": "none"}, "notes_on_the_results": {"notes": ["Without the coupling, neither edge is a threefold level that lies clear of the other bands, so no split-off energy is given."]}, "run_times": {"this_property": ["r²SCAN+SOC single point with band energies (11 atoms, 50 k-points, with a search for the band edges over many further k-points): 11 s on 16 vCPUs (AMD EPYC)."]}}